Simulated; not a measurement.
{"material": "amorphous Ge₁₉Se₄₉S₃₂", "nominal_atomic_percent": {"Ge": 19.0, "S": 32.0, "Se": 49.0}, "how_its_cells_were_made": "A learned potential (a NEP) cooled 6 melts of about 100 atoms (starting temperature 1200 K) at 0.7 K/ps, under 0.3 GPa, and another, PET-MAD, annealed them. VASP, in r²SCAN+rVV10 without spin, then relaxed each glass's atoms and volume at 0 K. The melts were cooled under a load, which was chosen to bring six trial glasses near their measured densities. So fast a quench leaves more disorder than a real glass has, and the composition may really crystallise or unmix.", "cells": 6, "density": {"method": "The volume that VASP's r²SCAN+rVV10 gave after the learned potential's quench.", "known_error": "It was about 4% under the measured density in 32 chalcogenide glasses and films.", "g_per_cm3": 3.52}, "thermal_conductivity": {"method": "Calculated by the harmonic theory of Allen and Feldman, in r²SCAN+rVV10 without spin, by our plane-wave PAW DFT code. That relaxed each cell's atoms again at its volume, to 0.003 eV/Å, and found its force constants by perturbation theory, at 300 eV and Γ. They were interpolated to 4×4×4 wavevectors, with the long-ranged forces of the Born charges. A mode's diffusivity sums its couplings to the others by the heat flux, and we gave that sum's delta function a Gaussian's standard deviation of 0.46 to 0.48 meV, which is four spacings of the lower half of the modes. The modes have Bose–Einstein statistics, and the structure is frozen at every temperature. Anharmonicity, the long free paths of sound waves, any electrons' heat and a film's interfaces are left out.", "known_error": "It usually reads low, and it failed its check on changes. For about 35 chalcogenide glasses and films at room temperature, it gave a median of about 0.75 of the measured value, and 0.6 to 1.15 for eight in ten. Most bulk selenides read about 0.7, as did Ge₂Sb₂Te₅, the best-measured film, while one laboratory's films and two Te-rich glasses mostly read high. It followed the changes among bulk Ge–Ga–Se glasses, but among like tellurides it did worse than assuming none. Other temperatures are unchecked, and many such glasses soften or crystallise below 600 K.", "numerical_tests": "In tests on about ten chalcogenide cells, another k-point moved the value at 300 K by up to 4%, and the recommended 500 eV by about 1% at most. Leaving out the Born charges' forces lowered it by 2 to 6%. VASP's force constants, with our own sum, gave 7% more in one cell. Twice the atoms moved GeSe₂'s by −1 ± 3%.", "at_300_k_w_per_m_k": 0.127, "its_standard_error_over_the_cells": 0.005, "by_cell_at_300_k_w_per_m_k": {"1": 0.128, "2": 0.138, "3": 0.115, "4": 0.14, "5": 0.131, "6": 0.108}, "thermal_diffusivity_at_300_k_mm2_per_s": 0.0985, "by_temperature_w_per_m_k": {"100 K": 0.114, "150 K": 0.121, "200 K": 0.124, "250 K": 0.126, "300 K": 0.127, "400 K": 0.128, "500 K": 0.128, "600 K": 0.129}}, "minimum_thermal_conductivity": {"method": "Cahill and Pohl's formula, for comparison, with the speeds of sound from Voigt's averages of VASP's r²SCAN+rVV10 elastic constants. For those a learned potential proposed how the ions follow a strain.", "known_error": "It reads high. For about 35 chalcogenides, the value at 300 K was a median 1.3 times the measured one, and 1.1 to 2.1 for eight in ten. Such cells' Young's moduli average about 14% under the measured ones, so the speeds are probably a little low.", "longitudinal_and_transverse_speeds_km_per_s": [2.11, 1.14], "at_300_k_w_per_m_k": 0.25, "at_high_temperature_w_per_m_k": 0.26}, "thermodynamics": {"method": "Our harmonic sums over the same r²SCAN+rVV10 modes of our DFT code, at constant volume.", "known_error": "They weren't checked against measurements. They leave out anharmonicity, expansion, the glass transition and the configurational entropy.", "heat_capacity_j_per_g_k": {"100 K": 0.243, "150 K": 0.3, "200 K": 0.333, "250 K": 0.353, "300 K": 0.365, "400 K": 0.378, "500 K": 0.385, "600 K": 0.389}, "vibrational_entropy_at_300_k_j_per_k_and_mole_of_atoms": 37.6, "zero_point_energy_mev_per_atom": 33.5}, "vibrations": {"method": "Our sums over the same harmonic r²SCAN+rVV10 modes and Allen–Feldman diffusivities of our DFT code, with the cells pooled. A participation ratio is 1 where all atoms share a mode's energy equally.", "known_error": "They weren't checked against measurements. In four cells of various glasses, VASP's wavenumbers agreed within about 5 cm⁻¹ (root mean square). So small a cell describes the lowest band poorly, and overstates a localised mode's participation ratio.", "columns": ["per cent of the modes", "their mean diffusivity in mm²/s", "per cent of the conductivity at 300 K", "their mean participation ratio at Γ", "per cent of the infrared intensity at Γ, by the Born charges of every cell"], "by_wavenumber_per_cm": {"0 to 50": [15.3, 0.283, 47.9, 0.41, 0.4], "50 to 100": [20.9, 0.143, 32.6, 0.39, 1.8], "100 to 150": [15.6, 0.072, 12.0, 0.3, 3.9], "150 to 200": [8.2, 0.025, 2.2, 0.13, 3.8], "200 to 250": [7.9, 0.008, 0.6, 0.08, 7.6], "250 to 300": [11.0, 0.016, 1.7, 0.09, 20.7], "300 to 350": [6.3, 0.015, 0.8, 0.06, 23.3], "350 to 400": [10.9, 0.021, 2.0, 0.07, 32.3], "400 to 450": [3.0, 0.007, 0.2, 0.04, 5.8], "450 to 500": [0.8, 0.0, 0.0, 0.02, 0.4], "500 to 550": [0.1, 0.001, 0.0, 0.02, 0.0]}}, "dielectric_response": {"method": "Perturbation theory in r²SCAN+rVV10 by our DFT code, on one shifted k-point, with the ions' part from the harmonic modes at Γ. One soft mode can dominate that part in a cell, so these are medians over every cell.", "known_error": "These weren't checked against measurements, and defect levels in a quenched cell's gap can inflate them. In 99 chalcogenide cells the electronic constant was a median 6% above that of a method in VASP, and the static one 9%. In cell 6, the program warned that the k-points may be too few for this response.", "electronic_dielectric_constant": 5.63, "static_dielectric_constant": 6.94, "mean_born_charges_e": {"Ge": 2.4, "S": -0.9, "Se": -0.37}}, "run_times": ["r²SCAN+rVV10 relaxation, perturbation theory with a field and Allen–Feldman sums in our DFT code, 6 runs (100 atoms): 795 to 1,041 s each on 16 vCPUs (AMD EPYC)."]}